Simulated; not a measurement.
{"material": "Eu on InP(110)", "family": "semiconductors under one contact", "design": {"semiconductor": "InP", "face": "(110)", "contact": "Eu"}, "name": "Eu on InP(110)", "semiconductor": "InP", "semiconductor_face": "(110)", "contact": "Eu", "contact_structure": "bcc", "contact_space_group": "Im-3m", "spin": "parallel moments", "terminating_element": null, "segregated_element": null, "method": "Periodic cells of alternating semiconductor and contact, each with two interfaces and its own orientation of the contact, which takes the strain. The learned potential PET-MAD chose each cell's endings and arrangement. Our DFT code then relaxed all but the semiconductor's middle in r²SCAN (PAW, 480 eV). A barrier joins r²SCAN's Fermi level to the bulk's HSE06 band edges through the electrostatic potential in that middle, with spin–orbit coupling in the valence edge. It and the interface energy are means of the cell's two interfaces. The interface energy is against the bulk semiconductor and the strained contact, whose strain energy is the learned potential's, at the chemical potentials given, which are in the middle of any range that is left free, and against the pure element for any added atoms. That with no reservoir has each cell at the potentials that favour it least, of those that the two crystals allow. A relaxation has settled once its forces are under 0.12 eV/Å and the next step promises under 0.03 eV, or once they are under 0.35 eV/Å and two steps have gained under 0.03 eV.", "check_against_measurements": {"summary": "The calculated electron barriers were compared with 84 published values, for cleanly laid metals and a few silicides on 16 semiconductors, and their difference between two semiconductors under one contact was 0.42 eV off (root mean square), or 0.38 eV without two partly finished cases. Diamond, SiC, GaN and ZnO were then set aside, as their barriers had been 0.6 to 1.2 eV off in separate checks of changing the contact, and on the other eleven it was 0.30 eV off, against 0.58 eV for predicting none, with barriers that were 0.16 eV too low on average, and nearly 0.4 eV on ZnS, ZnTe and CdTe. The difference between two contacts on one III–V crystal was worse than predicting none, and so was that between two nitrides or other such compounds on Si or Ge. On Ge, counting a later comparison, six of the seven contacts that were calculated under 0.35 eV measure 0.49 to 0.60. The ordered alloys, InAs, GaSb, AlSb, AlP, BP, BAs, BeTe, CdSe, the polar faces of CdS, compound contacts on any of these but Si and Ge, hole barriers, interface energies and the effect of changing the face are unchecked.", "properties": {"electron barrier": {"bar": "missed, with an error in a change of 0.42 eV, against a bar of 0.40 and 1.50 for predicting no change, once two partly finished cases are counted", "least_change_taken_as_resolved": "0.45 eV"}}, "failed": {"a barrier's change between two contacts on one III–V crystal": "an error in a change of 0.22 eV, against a bar of 0.40 and 0.17 for predicting no change", "a barrier's change between two nitrides or other such compounds on Si or Ge": "an error in a change of 0.36 eV, against a bar of 0.40 and 0.26 for predicting no change"}}, "notes": ["every interface is clean and at 0 K; the search lets the outer 3 to 4 Å of each crystal mix, which for a reactive metal can take up most or all of the contact, as that may be only 11 Å thick", "the search is short and can miss the lowest arrangement, and the barriers have no image lowering or band bending", "the k-mesh is shifted to leave out the zone's centre, so states at a band's very edge aren't sampled; a negative barrier means that the Fermi level lies in the band, and its size is rough", "VASP supplied the band edges' small steps from the k-mesh to the true extrema, and the spin–orbit shift", "the learned potential was given Sr in place of Eu", "the learned potential has no spin; in r²SCAN the moments were set parallel and no other order was tried, though the real crystal may be antiferromagnetic or nonmagnetic"], "caution": "Some of these results are doubtful; see the notes after them.", "electron_barrier_eV": 0.31, "hole_barrier_eV": 1.03, "hse06_band_gap_eV": 1.34, "interface_energy_J_per_m2": -3.0, "interface_energy_with_no_reservoir_J_per_m2": -2.81, "values_are": "means over the cells", "cells_without_a_result": 0, "barrier_standard_error_eV": 0.1, "barrier_standard_error_is": "from the 0.14 eV by which such a contact's cells usually scatter", "chemical_potentials_against_the_elements_eV": {"In": -0.38, "P": -0.38, "Eu": 0.0}, "cells": [{"contact_face": "(100)", "contact_strains_percent": [-0.4, -6.1], "area_angstrom2": 73.9, "formula": "Eu21In36P40", "electron_barrier_eV": 0.28, "hole_barrier_eV": 1.06, "interface_energy_J_per_m2": -2.65, "rough_electron_barriers_at_the_semiconductors_upper_and_lower_faces_from_the_field_in_its_middle_eV": [0.15, 0.4], "k_mesh": [4, 2, 1], "largest_force_eV_per_angstrom": 0.085, "relaxation_settled": true, "thickest_mixed_layer_angstrom": 6.9, "contact_atoms": 21, "contact_atoms_over_3.6_angstrom_from_the_semiconductors": 0, "structure_from_the_learned_potential": {"lattice_angstrom": [[0.0, 5.904, 0.0], [-12.523, 0.0, 0.0], [-3.897, -1.72, 37.521]], "species": ["P", "P", "P", "P", "P", "Eu", "Eu", "Eu", "Eu", "In", "In", "Eu", "In", "P", "P", "In", "Eu", "In", "P", "P", "In", "P", "In", "In", "In", "In", "P", "P", "P", "In", "In", "In", "P", "P", "P", "In", "In", "In", "P", "P", "P", "In", "In", "In", "P", "P", "P", "In", "In", "In", "P", "P", "P", "In", "In", "In", "P", "P", "P", "P", "In", "In", "P", "P", "In", "In", "In", "P", "P", "In", "P", "In", "Eu", "P", "Eu", "In", "Eu", "P", "In", "Eu", "Eu", "P", "P", "Eu", "Eu", "In", "In", "P", "P", "Eu", "Eu", "Eu", "Eu", "Eu", "Eu", "Eu", "Eu"], "cartesian_positions_angstrom": [[-8.113, 4.208, -15.443], [-11.17, 1.532, -15.418], [-12.249, 6.122, -13.92], [-3.122, 3.009, -14.009], [-6.127, 0.336, -13.341], [-0.248, 3.242, -13.13], [-6.053, 3.244, -12.787], [-3.059, 5.843, -12.843], [-9.172, 5.791, -12.798], [-11.974, 0.838, -11.141], [-6.079, 0.5, -10.772], [-2.908, 2.118, -9.982], [-1.097, 4.773, -9.99], [-7.979, 4.864, -9.814], [-4.081, 4.931, -9.757], [-6.24, 3.048, -9.3], [-10.673, 3.558, -9.335], [-0.103, 5.856, -7.37], [-2.063, 1.577, -7.302], [-10.48, 1.434, -7.342], [-8.348, 0.073, -7.317], [-6.217, 1.52, -7.265], [-4.077, 0.047, -7.245], [-10.436, 2.952, -5.218], [-6.262, 2.952, -5.218], [-2.087, 2.952, -5.218], [0.0, 4.428, -5.218], [-8.349, 4.428, -5.218], [-4.174, 4.428, -5.218], [-8.349, 0.0, -3.131], [-4.174, 0.0, -3.131], [0.0, 0.0, -3.131], [-10.436, 1.476, -3.131], [-6.262, 1.476, -3.131], [-2.087, 1.476, -3.131], [-6.262, 2.952, -1.044], [-2.087, 2.952, -1.044], [-10.436, 2.952, -1.044], [-8.349, 4.428, -1.044], [-4.174, 4.428, -1.044], [0.0, 4.428, -1.044], [-4.174, 0.0, 1.044], [0.0, 0.0, 1.044], [-8.349, 0.0, 1.044], [-6.262, 1.476, 1.044], [-2.087, 1.476, 1.044], [-10.436, 1.476, 1.044], [-2.087, 2.952, 3.131], [-10.436, 2.952, 3.131], [-6.262, 2.952, 3.131], [-4.174, 4.428, 3.131], [0.0, 4.428, 3.131], [-8.349, 4.428, 3.131], [0.0, 0.0, 5.218], [-8.349, 0.0, 5.218], [-4.174, 0.0, 5.218], [-2.087, 1.476, 5.218], [-10.436, 1.476, 5.218], [-6.262, 1.476, 5.218], [-8.384, 4.335, 7.148], [-6.285, 2.904, 7.315], [-2.038, 2.967, 7.294], [-4.196, 4.406, 7.372], [-12.497, 4.489, 7.42], [-10.5, 2.885, 7.348], [-8.38, 5.726, 9.227], [-4.091, 0.055, 9.389], [-2.009, 1.603, 9.417], [-6.372, 1.532, 9.51], [-0.1, 5.791, 9.703], [-10.303, 1.542, 9.584], [-8.255, 3.19, 10.559], [-3.826, 2.593, 11.434], [-4.178, 5.468, 12.031], [-11.448, 2.718, 12.24], [-1.444, 5.463, 12.487], [-7.224, 0.131, 12.499], [-8.21, 3.047, 13.062], [-1.767, 2.882, 14.312], [-5.754, 3.341, 14.768], [-3.593, 0.164, 14.973], [-11.848, 2.535, 15.224], [-6.604, 0.304, 15.739], [-12.294, -0.428, 15.618], [-9.058, 2.232, 15.688], [-2.966, 3.099, 17.099], [-5.182, -0.812, 17.774], [-11.82, -0.347, 18.569], [-8.81, 2.503, 18.701], [-5.965, 2.14, 18.469], [-2.196, -0.059, 18.873], [-11.832, 2.613, 18.482], [-8.772, -0.484, 18.256], [-9.016, 2.686, 21.596], [-5.508, -0.428, 21.429], [-2.296, 2.756, 21.378], [-11.859, -0.398, 21.562]]}, "structure_relaxed_in_r2scan": {"lattice_angstrom": [[0.0, 5.904, 0.0], [-12.523, 0.0, 0.0], [-3.975, -1.698, 36.973]], "species": ["P", "P", "P", "P", "P", "Eu", "Eu", "Eu", "Eu", "In", "In", "Eu", "In", "P", "P", "In", "Eu", "In", "P", "P", "In", "P", "In", "In", "In", "In", "P", "P", "P", "In", "In", "In", "P", "P", "P", "In", "In", "In", "P", "P", "P", "In", "In", "In", "P", "P", "P", "In", "In", "In", "P", "P", "P", "In", "In", "In", "P", "P", "P", "P", "In", "In", "P", "P", "In", "In", "In", "P", "P", "In", "P", "In", "Eu", "P", "Eu", "In", "Eu", "P", "In", "Eu", "Eu", "P", "P", "Eu", "Eu", "In", "In", "P", "P", "Eu", "Eu", "Eu", "Eu", "Eu", "Eu", "Eu", "Eu"], "cartesian_positions_angstrom": [[-8.055, 4.194, -15.429], [-11.093, 1.51, -15.214], [-12.228, 6.06, -13.814], [-3.118, 2.922, -13.607], [-6.146, 0.212, -13.254], [-0.229, 3.209, -13.03], [-5.991, 3.116, -12.72], [-3.107, 5.799, -12.734], [-9.124, 5.548, -12.738], [-11.857, 0.757, -11.126], [-6.089, 0.456, -10.691], [-2.933, 2.123, -10.025], [-1.142, 4.794, -9.971], [-8.02, 4.807, -9.792], [-4.067, 4.885, -9.717], [-6.199, 3.046, -9.325], [-10.692, 3.557, -9.355], [-0.101, 5.852, -7.4], [-2.064, 1.61, -7.345], [-10.483, 1.467, -7.357], [-8.362, 0.066, -7.329], [-6.227, 1.513, -7.267], [-4.077, 0.06, -7.247], [-10.436, 2.952, -5.218], [-6.262, 2.952, -5.218], [-2.087, 2.952, -5.218], [0.0, 4.428, -5.218], [-8.349, 4.428, -5.218], [-4.174, 4.428, -5.218], [-8.349, 0.0, -3.131], [-4.174, 0.0, -3.131], [0.0, 0.0, -3.131], [-10.436, 1.476, -3.131], [-6.262, 1.476, -3.131], [-2.087, 1.476, -3.131], [-6.262, 2.952, -1.044], [-2.087, 2.952, -1.044], [-10.436, 2.952, -1.044], [-8.349, 4.428, -1.044], [-4.174, 4.428, -1.044], [0.0, 4.428, -1.044], [-4.174, 0.0, 1.044], [0.0, 0.0, 1.044], [-8.349, 0.0, 1.044], [-6.262, 1.476, 1.044], [-2.087, 1.476, 1.044], [-10.436, 1.476, 1.044], [-2.087, 2.952, 3.131], [-10.436, 2.952, 3.131], [-6.262, 2.952, 3.131], [-4.174, 4.428, 3.131], [0.0, 4.428, 3.131], [-8.349, 4.428, 3.131], [0.0, 0.0, 5.218], [-8.349, 0.0, 5.218], [-4.174, 0.0, 5.218], [-2.087, 1.476, 5.218], [-10.436, 1.476, 5.218], [-6.262, 1.476, 5.218], [-8.374, 4.364, 7.185], [-6.278, 2.909, 7.332], [-2.03, 2.959, 7.332], [-4.187, 4.418, 7.358], [-12.494, 4.503, 7.419], [-10.488, 2.891, 7.369], [-8.34, 5.78, 9.278], [-4.074, 0.028, 9.401], [-2.036, 1.624, 9.482], [-6.331, 1.567, 9.562], [-0.077, 5.806, 9.73], [-10.278, 1.577, 9.62], [-8.21, 3.231, 10.596], [-3.826, 2.496, 11.548], [-4.167, 5.363, 12.006], [-11.4, 2.695, 12.269], [-1.406, 5.383, 12.47], [-7.124, 0.134, 12.575], [-8.23, 3.005, 13.088], [-1.76, 2.872, 14.325], [-5.796, 3.281, 14.755], [-3.624, 0.159, 14.878], [-11.821, 2.505, 15.199], [-6.536, 0.351, 15.644], [-12.292, -0.44, 15.573], [-9.085, 2.026, 15.613], [-2.921, 3.063, 17.057], [-5.23, -0.913, 17.688], [-11.777, -0.393, 18.414], [-8.825, 2.447, 18.459], [-6.015, 2.056, 18.324], [-2.166, -0.017, 18.676], [-11.804, 2.57, 18.38], [-8.797, -0.554, 18.229], [-9.013, 2.708, 21.317], [-5.568, -0.362, 21.145], [-2.349, 2.767, 20.971], [-11.956, -0.387, 21.333]]}}, {"contact_face": "(110)", "contact_strains_percent": [-6.1, -6.1], "area_angstrom2": 73.9, "formula": "Eu30In34P39", "electron_barrier_eV": 0.34, "hole_barrier_eV": 0.99, "interface_energy_J_per_m2": -3.35, "rough_electron_barriers_at_the_semiconductors_upper_and_lower_faces_from_the_field_in_its_middle_eV": [0.43, 0.25], "depth_of_the_deepest_atom_whose_bonding_differs_from_the_bulks_angstrom": 4.1, "k_mesh": [4, 4, 1], "largest_force_eV_per_angstrom": 0.132, "relaxation_settled": false, "thickest_mixed_layer_angstrom": 6.1, "contact_atoms": 30, "contact_atoms_over_3.6_angstrom_from_the_semiconductors": 4, "structure_from_the_learned_potential": {"lattice_angstrom": [[4.174, 5.904, 0.0], [-8.349, 5.904, 0.0], [-2.808, 0.681, 43.539]], "species": ["P", "P", "P", "In", "P", "Eu", "Eu", "Eu", "Eu", "P", "In", "P", "In", "Eu", "Eu", "P", "P", "In", "In", "In", "P", "P", "P", "In", "In", "In", "In", "In", "P", "P", "P", "In", "In", "In", "P", "P", "P", "In", "In", "In", "P", "P", "P", "In", "In", "In", "P", "P", "P", "In", "In", "In", "P", "P", "P", "In", "In", "In", "P", "P", "P", "In", "In", "In", "P", "P", "P", "In", "In", "P", "Eu", "Eu", "In", "In", "In", "P", "P", "Eu", "Eu", "Eu", "Eu", "P", "P", "P", "P", "Eu", "Eu", "Eu", "Eu", "Eu", "Eu", "Eu", "Eu", "Eu", "Eu", "Eu", "Eu", "Eu", "Eu", "Eu", "Eu", "Eu", "Eu"], "cartesian_positions_angstrom": [[-4.068, 3.398, -16.497], [1.336, 4.967, -14.212], [-4.334, 7.376, -15.49], [-8.768, 6.528, -14.016], [-2.69, 7.958, -14.047], [0.298, 7.661, -13.77], [-5.149, 5.049, -13.734], [-5.021, 9.141, -12.611], [-0.719, 3.808, -12.18], [-2.556, 6.293, -12.646], [-7.316, 6.34, -11.396], [-3.581, 3.166, -11.247], [-4.484, 5.67, -10.522], [-2.052, 8.187, -10.133], [1.937, 6.46, -10.309], [-4.304, 10.294, -9.705], [-0.204, 4.638, -9.373], [1.682, 2.786, -9.474], [-2.599, 3.755, -8.847], [-4.133, 11.682, -7.412], [-6.232, 7.326, -7.341], [-2.059, 1.534, -7.411], [-2.047, 7.518, -7.315], [-4.018, 5.921, -7.33], [-0.035, 6.01, -7.182], [-2.087, 8.855, -5.218], [-6.262, 8.855, -5.218], [-2.087, 2.952, -5.218], [-4.174, 4.428, -5.218], [-4.174, 10.331, -5.218], [0.0, 4.428, -5.218], [-4.174, 5.904, -3.131], [-4.174, 11.807, -3.131], [0.0, 5.904, -3.131], [-2.087, 7.38, -3.131], [-6.262, 7.38, -3.131], [2.087, 7.38, -3.131], [-2.087, 8.855, -1.044], [-6.262, 8.855, -1.044], [-2.087, 2.952, -1.044], [-4.174, 4.428, -1.044], [-4.174, 10.331, -1.044], [0.0, 4.428, -1.044], [-4.174, 5.904, 1.044], [-8.349, 5.904, 1.044], [0.0, 5.904, 1.044], [-2.087, 7.38, 1.044], [-6.262, 7.38, 1.044], [2.087, 7.38, 1.044], [-2.087, 8.855, 3.131], [-6.262, 8.855, 3.131], [-2.087, 2.952, 3.131], [-4.174, 4.428, 3.131], [-4.174, 10.331, 3.131], [0.0, 4.428, 3.131], [-4.174, 5.904, 5.218], [-8.349, 5.904, 5.218], [0.0, 5.904, 5.218], [-2.087, 7.38, 5.218], [-6.262, 7.38, 5.218], [2.087, 7.38, 5.218], [-2.114, 3.112, 7.169], [-2.063, 8.903, 7.294], [1.974, 2.78, 7.399], [-4.203, 4.566, 7.376], [0.03, 4.552, 7.379], [-4.249, 10.339, 7.369], [-7.65, 6.53, 8.975], [-0.196, 6.436, 9.21], [-1.88, 1.579, 9.442], [-3.16, 4.458, 10.157], [2.422, 4.606, 10.302], [-2.35, 8.137, 10.19], [-5.13, 7.29, 10.947], [-6.788, 4.856, 11.169], [-1.892, 2.138, 11.614], [-2.883, 6.575, 12.276], [-0.082, 6.728, 12.99], [0.62, 1.341, 13.104], [-4.756, 4.929, 13.705], [-4.175, 8.97, 13.727], [2.725, 5.637, 15.057], [1.104, 4.276, 14.268], [-5.223, 6.822, 15.856], [-0.455, 8.514, 15.485], [-6.379, 9.174, 17.002], [-3.597, 11.871, 17.163], [0.561, 6.336, 17.133], [-2.824, 7.867, 17.215], [-1.689, 3.173, 14.82], [-4.134, 4.522, 17.719], [1.099, 5.804, 23.558], [-0.923, 3.059, 20.309], [1.028, 10.356, 23.844], [-4.901, 10.431, 20.659], [-1.284, 7.695, 20.943], [-5.548, 6.43, 21.153], [-0.831, 7.395, 26.736], [-1.462, 3.297, 27.477], [-4.707, 6.057, 27.86], [-3.116, 12.806, 25.147], [-3.366, 8.922, 24.271], [-5.788, 10.502, 27.122]]}, "structure_relaxed_in_r2scan": {"lattice_angstrom": [[4.174, 5.904, 0.0], [-8.349, 5.904, 0.0], [-2.544, 0.935, 40.547]], "species": ["P", "P", "P", "In", "P", "Eu", "Eu", "Eu", "Eu", "P", "In", "P", "In", "Eu", "Eu", "P", "P", "In", "In", "In", "P", "P", "P", "In", "In", "In", "In", "In", "P", "P", "P", "In", "In", "In", "P", "P", "P", "In", "In", "In", "P", "P", "P", "In", "In", "In", "P", "P", "P", "In", "In", "In", "P", "P", "P", "In", "In", "In", "P", "P", "P", "In", "In", "In", "P", "P", "P", "In", "In", "P", "Eu", "Eu", "In", "In", "In", "P", "P", "Eu", "Eu", "Eu", "Eu", "P", "P", "P", "P", "Eu", "Eu", "Eu", "Eu", "Eu", "Eu", "Eu", "Eu", "Eu", "Eu", "Eu", "Eu", "Eu", "Eu", "Eu", "Eu", "Eu", "Eu"], "cartesian_positions_angstrom": [[-3.715, 3.414, -16.118], [1.302, 4.8, -14.012], [-4.461, 7.43, -15.359], [-9.134, 6.673, -13.625], [-2.643, 8.21, -14.252], [0.197, 7.592, -13.565], [-5.252, 4.964, -13.783], [-4.975, 8.922, -12.472], [-0.855, 3.926, -12.002], [-2.577, 6.69, -12.568], [-7.293, 6.314, -11.424], [-3.6, 3.237, -11.213], [-4.416, 5.873, -10.565], [-2.041, 8.407, -10.074], [1.941, 6.477, -10.2], [-4.296, 10.37, -9.75], [-0.19, 4.662, -9.356], [1.697, 2.796, -9.518], [-2.632, 3.778, -8.778], [-4.106, 11.681, -7.413], [-6.227, 7.344, -7.343], [-2.031, 1.518, -7.404], [-2.048, 7.537, -7.338], [-4.017, 5.91, -7.359], [-0.031, 6.036, -7.174], [-2.087, 8.855, -5.218], [-6.262, 8.855, -5.218], [-2.087, 2.952, -5.218], [-4.174, 4.428, -5.218], [-4.174, 10.331, -5.218], [0.0, 4.428, -5.218], [-4.174, 5.904, -3.131], [-4.174, 11.807, -3.131], [0.0, 5.904, -3.131], [-2.087, 7.38, -3.131], [-6.262, 7.38, -3.131], [2.087, 7.38, -3.131], [-2.087, 8.855, -1.044], [-6.262, 8.855, -1.044], [-2.087, 2.952, -1.044], [-4.174, 4.428, -1.044], [-4.174, 10.331, -1.044], [0.0, 4.428, -1.044], [-4.174, 5.904, 1.044], [-8.349, 5.904, 1.044], [0.0, 5.904, 1.044], [-2.087, 7.38, 1.044], [-6.262, 7.38, 1.044], [2.087, 7.38, 1.044], [-2.087, 8.855, 3.131], [-6.262, 8.855, 3.131], [-2.087, 2.952, 3.131], [-4.174, 4.428, 3.131], [-4.174, 10.331, 3.131], [0.0, 4.428, 3.131], [-4.174, 5.904, 5.218], [-8.349, 5.904, 5.218], [0.0, 5.904, 5.218], [-2.087, 7.38, 5.218], [-6.262, 7.38, 5.218], [2.087, 7.38, 5.218], [-2.098, 3.088, 7.202], [-1.971, 8.857, 7.339], [1.999, 2.766, 7.426], [-4.161, 4.583, 7.409], [0.027, 4.549, 7.417], [-4.18, 10.327, 7.403], [-7.628, 6.422, 9.065], [-0.313, 6.344, 9.337], [-1.961, 1.456, 9.391], [-3.183, 4.487, 10.193], [2.292, 4.463, 10.35], [-2.631, 7.909, 10.062], [-5.21, 7.012, 10.988], [-6.738, 4.587, 11.242], [-1.809, 2.257, 11.447], [-2.662, 6.3, 13.193], [0.217, 6.838, 13.055], [0.378, 1.122, 13.017], [-5.064, 5.056, 14.004], [-4.348, 8.846, 13.522], [2.576, 5.431, 14.756], [1.305, 4.123, 13.421], [-5.3, 6.943, 16.272], [0.084, 8.709, 15.468], [-7.175, 9.224, 16.331], [-3.437, 10.911, 16.572], [1.714, 7.014, 17.143], [-2.311, 7.198, 16.0], [-1.688, 3.723, 13.918], [-3.907, 4.48, 17.817], [1.524, 7.256, 21.332], [-0.286, 4.004, 20.329], [-0.295, 10.739, 21.954], [-4.356, 10.825, 19.967], [-1.976, 7.709, 19.974], [-5.671, 7.382, 19.193], [-1.024, 7.532, 23.96], [-1.528, 3.369, 24.74], [-4.416, 6.207, 25.434], [-3.33, 12.542, 22.964], [-4.427, 8.962, 23.279], [-6.802, 11.23, 24.617]]}}], "notes_on_the_results": {"notes": ["in cells 1 and 2 the two interfaces together are rich in the semiconductor's anions, as the search could choose among a face's endings and add atoms; a real contact with fewer to draw on could have another barrier", "in cell 1 none of the contact's atoms is clear of the semiconductor's, so the Fermi level is the reacted layer's, which needn't be a metal", "the relaxation of cell 2 stopped before it had settled, so those values aren't a fully relaxed interface's", "in all of its cells the two crystals have mixed, so the interface isn't abrupt: the barrier there is that of the mixed layer found, and not of the contact's own crystal and face, and the interface energy includes the heat of that reaction, as far as this thin cell and short search let it go", "the search could add or remove atoms at the chemical potentials given, as if from a reservoir, and the interface energy includes what that gained; had the two crystals been their only source, with pure elements left over, the same cells would give −2.81 J/m², or less if those elements reacted in turn", "in cell 2 the thin contact has sheared, changed its structure or lost its order, as most atoms in its middle have left its crystal's sites, and the interface energy includes what that gained", "the learned potential has this contact's own cell up to 8% from r²SCAN's, so its choice of cells, and the strain energy that the interface energy rests on, are less sure"]}, "run_times": ["structure search with the learned potential PET-MAD, 4 runs (71 to 142 atoms): 507 to 742 s each on 16 vCPUs (AMD EPYC).", "r²SCAN relaxation in our DFT code, 2 runs (97 to 103 atoms): 351 to 2,412 s each on 16 vCPUs (AMD EPYC).", "r²SCAN single point in our DFT code (97 atoms): 2,212 s on 16 vCPUs (Intel Xeon).", "r²SCAN single point in our DFT code (103 atoms): 409 s on 60 vCPUs (AMD EPYC)."]}